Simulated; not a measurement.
{"formula": "YWO4Br", "space_group": "P-1", "property": "refractive index and optical absorption", "method": {"name": "r²SCAN by independent particles, moved to HSE06's gap, without excitons, local fields, phonons or spin–orbit coupling", "program": "dft", "known_error": "In our tests on 54 crystals with direct gaps over 1.2 eV, it missed the refractive index measured below the gap by 3% on average, while Abbe numbers were about a quarter too high, and absorption near the edge was often only half the measured."}, "notes": ["If p, d or f levels of W form a band edge, spin–orbit coupling mixes them, which can brighten a weak or forbidden transition, though not one that parity forbids.", "The onsets share the error of HSE06's gap. In our tests on 25 oxides of early transition metals to which it gave 2 to 4 eV, HSE06 missed the measured gap, mostly an edge of absorption, by 0.4 eV on average, and was usually too wide.", "Coordinates of k are in the reciprocal axes of the conventional cell.", "The remaining notes are on the crystal's structure and ground state.", "The gap in r²SCAN is typically 20 to 30% too narrow, by our tests."], "values": {"refractive_index_at_long_wavelengths": 1.95, "electronic_permittivity": 3.79, "refractive_index_at_589_nm": 1.99, "refractive_index_at_589_nm_by_polarisation": {"at 13° from b": 1.93, "at 17° from a": 2.0, "perpendicular to the ab plane": 2.04}, "birefringence_at_long_wavelengths": 0.102, "birefringence_at_589_nm": 0.112, "abbe_number": 31, "onset_of_direct_absorption_at_1_per_μm_eV": 4.63, "onset_above_band_gap_eV": 0.87, "onset_of_direct_absorption_at_10_per_μm_eV": 5.22, "direct_absorption_at_589_nm_per_μm": 0, "efficiency_of_an_ideal_solar_cell_0.5_μm_thick_by_direct_absorption_percent": 0.0}, "structure": {"cell": {"a": 6.967, "b": 7.25, "c": 10.884, "alpha": 102.76, "beta": 108.29, "gamma": 94.81}, "sites": [["Y", "2i", 0.1239, 0.337, 0.2342], ["Y", "2i", 0.1676, 0.1025, 0.7313], ["W", "2i", 0.224, 0.8166, 0.1329], ["W", "2i", 0.2675, 0.5847, 0.6252], ["O", "2i", 0.092, 0.0092, 0.1839], ["O", "2i", 0.1468, 0.6303, 0.1976], ["O", "2i", 0.1579, 0.7791, 0.7025], ["O", "2i", 0.1526, 0.7371, 0.9573], ["O", "2i", 0.1608, 0.5024, 0.4474], ["O", "2i", 0.2284, 0.3946, 0.6966], ["O", "2i", 0.4669, 0.349, 0.3337], ["O", "2i", 0.4919, 0.8885, 0.2038], ["Br", "2i", 0.2364, 0.9894, 0.478], ["Br", "2i", 0.3142, 0.2786, 0.0177]], "relaxed_in": "r²SCAN", "starting_structure": "a calculated one from the Materials Project"}, "ground_state": {"method": "r²SCAN", "program": "dft", "energy_above_hull_meV_per_atom": 0, "magnetic_order": "none"}, "notes_on_the_results": {"notes": ["Every transition is moved up by 0.77 eV, which makes the least direct gap 4.00 eV, as in HSE06. The band gap in HSE06 is 3.75 eV, and without phonons nothing is absorbed between the two.", "The transition across r²SCAN's least direct gap, at the zone-boundary point k = (0, 0.5, −0.5), is weak: its Kane energy 2|p|²/m is 0.02 eV, as a mean over polarisations. That is summed over the 2 transitions within about 0.03 eV of the lowest. The first transition at that point whose mean Kane energy is 1 eV or more lies 2.16 eV higher.", "Direct absorption that is under 1 per μm, but can still matter in a thick piece, begins at the least direct gap of 4.00 eV.", "The polarisations' onsets lie close together: their spread, from where one reaches 1 per μm to where all do, is 0.06 eV.", "Up to 11 eV, the mean ε₂, smoothed, has a peak of 5.6 at 6.8 eV."]}, "run_times": {"this_property": ["HSE06 single point with band energies (28 atoms, 24 k-points, bands at 4 k-points): 37 s on 32 vCPUs (AMD EPYC).", "r²SCAN single point with independent-particle optics, 2 runs (28 atoms, 40 k-points): 20 s (1 k-point for the optics, 89 empty bands) and 6.4 min (140 empty bands) on 16 vCPUs (AMD EPYC).", "Together these used 2.1 vCPU-hours."]}}